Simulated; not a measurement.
{"formula": "Sb2Te2Se", "space_group": "R3m", "property": "electric field gradients and quadrupole couplings", "method": {"name": "r²SCAN+rVV10", "program": "dft", "known_error": "In our tests on 74 crystals, 83 quadrupole couplings of various elements lay typically 10% from the measured ones, and within 25% four times in five, though small ones can be far off."}, "notes": ["The gradients are for atoms at rest. Vzz is the tensor's principal value of largest size. A coupling is the size of eQVzz/h, for the isotope's tabulated quadrupole moment Q (Stone, IAEA, INDC(NDS)-0833, 2021). A site's number counts its element's sites in the structure's order.", "Spin–orbit coupling is left out, which can move the gradients at and beside Sb and Te. In our tests it moved some heavy elements' by next to nothing, and Bi's in Bi₂Se₃ by over half.", "The remaining notes are on the crystal's structure and ground state.", "The ground state's two gaps alone don't show whether spin–orbit coupling has inverted the bands.", "Without spin–orbit coupling, a narrow gap in r²SCAN+rVV10 of a compound of Sb, Te, Hg or Tl can be too wide as well as too narrow.", "With spin–orbit coupling a gap in r²SCAN+rVV10 is usually too narrow, unless the bands are inverted, so it needn't be nearer the real one than the gap without."], "values": {"sites": {"Sb1": {"Vzz_1e21_V_per_m2": 1.52, "asymmetry": 0.0, "Vzz_axis": "along c", "isotope": "121Sb", "quadrupole_coupling_size_MHz": 20.0, "highest_NQR_line_MHz": 5.99}, "Sb2": {"Vzz_1e21_V_per_m2": -0.46, "asymmetry": 0.0, "Vzz_axis": "along c", "isotope": "121Sb", "quadrupole_coupling_size_MHz": 5.98, "highest_NQR_line_MHz": 1.79}, "Te1": {"Vzz_1e21_V_per_m2": -1.28, "asymmetry": 0.0}, "Te2": {"Vzz_1e21_V_per_m2": 14.7, "asymmetry": 0.0}, "Se": {"Vzz_1e21_V_per_m2": -8.12, "asymmetry": 0.0}}}, "structure": {"cell": {"a": 4.202, "c": 30.187}, "sites": [["Sb", "3a", 0, 0, 0], ["Sb", "3a", 0, 0, 0.1995], ["Te", "3a", 0, 0, 0.3906], ["Te", "3a", 0, 0, 0.5986], ["Se", "3a", 0, 0, 0.8178]], "relaxed_in": "r²SCAN+rVV10", "starting_structure": "a calculated one from the Alexandria database"}, "ground_state": {"method": "r²SCAN+rVV10", "program": "dft", "energy_above_hull_meV_per_atom": 30, "magnetic_order": "none"}, "notes_on_the_results": {"notes": ["By Löwdin's projections, Sb1's p orbital along the axis of Vzz holds 0.91 electrons, and the two across it 0.93 each on average; Sb2's p orbital along the axis of Vzz holds 0.86 electrons, and the two across it 0.86 each on average. These counts move charge from anions to cations, so they compare only between sites with like neighbours, and to about 0.03 electron. In our tests an imbalance of under 0.2 electron followed the gradient poorly.", "The remaining notes are on the crystal's structure and ground state.", "The crystal lies 30 meV per atom above another structure of this formula, a measured one (COD 9007591) in space group R-3m."]}, "run_times": {"this_property": ["r²SCAN+rVV10 single point with electric field gradients (5 atoms, 338 k-points): 16 s on 4 vCPUs (AMD EPYC).", "r²SCAN+rVV10 single point (5 atoms, 338 k-points): 20 s on 4 vCPUs (AMD EPYC).", "Together these used 2.4 vCPU-minutes."]}}